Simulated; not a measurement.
{"formula": "Hf3ZrS8", "space_group": "R-3m", "property": "lattice thermal conductivity", "of": {"temperature_K": 300}, "method": {"name": "the phonons' Boltzmann equation with three-phonon, four-phonon and isotope scattering, and wave-like tunnelling between branches, on forces from r²SCAN+rVV10", "program": "The DFT code, phono3py 4.13 and FourPhonon 1.3, with our own scripts for the force constants", "known_error": "In our test of r²SCAN+rVV10 near 300 K on 14 crystals of layers or chains, and none of molecules, it was typically a factor of 1.4 from the measured value, and mostly too high."}, "notes": ["Hf and Zr are ordered here on sites with like surroundings, over which a real sample may mix them at random. The conductivity is the ordered model's. Scattering by disorder is left out, so the disordered alloy's may be several times lower, above all where it mixes unlike masses.", "The conductivity is a mean over directions, for the perfect lattice as it is at 0 K, whether or not that survives to this temperature.", "The force constants were fitted to the forces in 90 randomly displaced supercells, with Born charges found by perturbation theory with r²SCAN.", "Across weak bonds the value is the least sure: in three layered crystals, other random supercells moved it by 11 to 24%, and the ratio of the best direction to the worst by up to 37%.", "The strongest bonds set the cubic forces' share, which says little of a loosely held atom.", "The carriers' medians are weighted by the heat that each mode carries, and that of the free path needn't be the product of the other two. These medians follow whichever modes still carry the heat, so more scattering can raise them.", "The carriers' speed along a direction is only its part that way, and the figures that name no direction are of the mean.", "Branches are counted from the lowest at each wavevector.", "The phonons' mesh has 729 wavevectors, and a listed mode's share of the heat is that of all its equivalent wavevectors together. The modes nearest Γ also stand for the longer waves that the mesh misses, so their shares, and those of the lowest frequencies, depend on the mesh.", "Tunnelling between branches is in the conductivity, and is left out of the shares of the heat and of the medians.", "An element's sites are numbered in the order in which the structure lists them.", "Wavevectors q are in the reciprocal axes of the conventional cell.", "The values leave out spin–orbit coupling.", "The remaining notes are on the crystal's structure and ground state.", "The gap in r²SCAN+rVV10 is typically 20 to 30% too narrow, by our tests."], "structure": {"cell": {"a": 7.289, "c": 18.011}, "sites": [["Hf", "9d", 0.5, 0, 0.5], ["Zr", "3b", 0, 0, 0.5], ["S", "6c", 0, 0, 0.2463], ["S", "18h", 0.1653, 0.8347, 0.0868]], "relaxed_in": "r²SCAN+rVV10", "starting_structure": "a calculated one from the Alexandria database"}, "values": {"conductivity_W_per_m_K": 8.5, "conductivity_by_axis_W_per_m_K": {"a": 12, "b": 12, "c": 2.1}, "isotopically_pure_conductivity_W_per_m_K": 8.5, "conductivity_in_100_nm_grains_W_per_m_K": 4.2, "conductivity_by_axis_within_one_100_nm_grain_W_per_m_K": {"a": 5.7, "b": 5.7, "c": 1.1}, "frequency_below_which_heat_is_carried_in_100_nm_grains_cm-1": {"50%": 53, "90%": 122}, "percent_of_heat_by_the_lowest_three_branches_in_100_nm_grains": 53, "lattice_thermal_diffusivity_mm2_per_s": 5.2, "isochoric_heat_capacity_MJ_per_m3_K": 1.62, "heat_carriers": {"median_free_path_nm": 89, "median_speed_km_per_s": 2.9, "median_lifetime_ps": 41, "percent_of_heat_capacity_that_carries_half_the_heat": 0.92}, "heat_carriers_along_the_best_direction": {"median_speed_km_per_s": 2.6, "median_lifetime_ps": 39, "percent_of_heat_capacity_that_carries_half_the_heat": 0.53}, "heat_carriers_along_the_worst_direction": {"median_speed_km_per_s": 1.5, "median_lifetime_ps": 48, "percent_of_heat_capacity_that_carries_half_the_heat": 0.25}, "frequency_below_which_heat_is_carried_cm-1": {"50%": 33, "90%": 102}, "percent_of_heat_by_frequency_cm-1": {"0 to 20": 13, "20 to 40": 50, "40 to 60": 12, "60 to 80": 8, "80 to 100": 7, "100 to 120": 6, "120 to 140": 1, "over 140": 4}, "percent_of_heat_by_branch": {"1": 21, "2": 24, "3": 27, "4": 0, "5": 3, "6": 7, "7 to 36": 18}, "modes_that_carry_the_most_heat": [{"branch": 3, "at": "q = (1/9, 0, 0)", "equivalent_wavevectors": 6, "frequency_cm-1": 31, "speed_km_per_s": 5.1, "lifetime_ps": 100, "percent_of_heat": 6.7}, {"branch": 3, "at": "q = (1/9, 0, 1/3)", "equivalent_wavevectors": 6, "frequency_cm-1": 32, "speed_km_per_s": 4.9, "lifetime_ps": 100, "percent_of_heat": 6.0}, {"branch": 3, "at": "q = (0, 1/9, 1/3)", "equivalent_wavevectors": 6, "frequency_cm-1": 31, "speed_km_per_s": 4.9, "lifetime_ps": 88, "percent_of_heat": 5.1}, {"branch": 2, "at": "q = (1/9, 0, 0)", "equivalent_wavevectors": 6, "frequency_cm-1": 19, "speed_km_per_s": 3.1, "lifetime_ps": 170, "percent_of_heat": 4.2}, {"branch": 2, "at": "q = (0, 1/9, 1/3)", "equivalent_wavevectors": 6, "frequency_cm-1": 20, "speed_km_per_s": 3.0, "lifetime_ps": 140, "percent_of_heat": 3.0}, {"branch": 2, "at": "q = (1/9, 0, 1/3)", "equivalent_wavevectors": 6, "frequency_cm-1": 20, "speed_km_per_s": 2.9, "lifetime_ps": 120, "percent_of_heat": 2.6}, {"branch": 3, "at": "q = (0, 1/9, 2/3)", "equivalent_wavevectors": 6, "frequency_cm-1": 34, "speed_km_per_s": 3.9, "lifetime_ps": 57, "percent_of_heat": 1.7}, {"branch": 2, "at": "q = (1/9, 0, 1)", "equivalent_wavevectors": 6, "frequency_cm-1": 33, "speed_km_per_s": 3.8, "lifetime_ps": 59, "percent_of_heat": 1.6}], "heat_capacity_weighted_anharmonic_linewidth_percent_of_frequency": 3.8, "cubic_forces_at_classical_thermal_displacements_percent_of_harmonic": 17, "four_phonon_percent_of_heat_carrying_phonons_scattering": 7, "tunnelling_percent_of_conductivity": 2}, "ground_state": {"method": "r²SCAN+rVV10", "program": "dft", "energy_above_hull_meV_per_atom": 8, "magnetic_order": "none"}, "notes_on_the_results": {"notes": ["The conductivity would be 9% higher without four-phonon scattering, and 6% lower in the relaxation-time approximation.", "Our own correction for the longest sound waves, which phono3py's mesh samples poorly, gives 12% of the conductivity.", "The grains' walls are taken to scatter every phonon. The conductivity in grains includes 0.20 W/(m K) of tunnelling, which was calculated again with the walls' scattering added to the modes' widths. The values by axis within one grain include tunnelling.", "By the fitted force constants, the lowest optical mode at Γ is 55 cm⁻¹, moving the atoms mostly along c, with 91% of its kinetic energy on Hf; and the lowest mode of the waves that double the cell, at q = (0, 0, 3/2), is 17 cm⁻¹, moving the atoms mostly perpendicular to c, with 62% of its kinetic energy on Hf, 27% on S (20% on S2) and 10% on Zr. Under 40 cm⁻¹ the fit can be off by tens of cm⁻¹, and can hide a weak instability. A mode can be low because its atoms are heavy, so these shares needn't show which atom is held most loosely.", "A separate calculation of its harmonic spectrum, by frozen waves, found no imaginary mode at its own wavevectors."]}, "run_times": {"this_property": ["Drawing of randomly displaced supercells: 2 s on 4 vCPUs (AMD EPYC).", "r²SCAN+rVV10 single point, 94 runs: from 8 s (36 atoms, 9 k-points) to 30 s (60 atoms, 9 k-points) on 16 vCPUs, summing to 29 min.", "r²SCAN DFPT permittivity and Born charges with their ground state (12 atoms, 108 k-points, 6×6×6 k-mesh for the density and further k-points of its own for the field's response): 35 s on 16 vCPUs (AMD EPYC).", "phono3py and FourPhonon, phonon Boltzmann transport with three-phonon scattering and randomly sampled four-phonon processes, after a fit of force constants to given forces (12 atoms, 729 three-phonon q-points): 3.6 min on 16 vCPUs (AMD EPYC).", "Together these used 8.8 vCPU-hours."]}}